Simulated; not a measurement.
{"formula": "NpTa4O12", "space_group": "I4/mmm", "property": "magnetic ground state among collinear orders", "method": {"name": "r²SCAN", "program": "dft", "known_error": "On compounds of Ce, Yb and the actinides in our tests, it told rightly whether a magnet has a net moment or is an antiferromagnet in 29 of 41, and gave moments to 30 of 43 that have no magnetic order."}, "notes": ["The moments are spins alone, and a site's is that within a sphere whose radius is about 0.4 of its atom's shortest bond.", "The values with spin–orbit coupling rest on a further run, with no atom moved and the spins started along c. All the others leave it out. A small change in an actinide's spin doesn't show that the coupling matters little.", "A partly filled 5f shell has several states in r²SCAN, and a calculation can end in one that is up to 0.1 eV per atom above the lowest, with another gap and another ranking of the magnetic orders.", "The moments on neptunium are the spins alone, without the orbital moment, which opposes the spin and is usually as large or larger. The real moments on neptunium, and their order, may be quite different, or they may vanish.", "r²SCAN puts the filled 5f levels of neptunium too high and the empty ones too low, so the real gap may be much wider than r²SCAN's, as it was by 1.5 to 2 eV in our tests of three dioxides.", "With spin–orbit coupling a gap in r²SCAN is usually too narrow, so it needn't be nearer the real one than the gap without."], "caution": "Some of these results are doubtful; see the notes after them.", "values": {"magnetic_order": "ferromagnetic", "kind_of_order_is_decided_in_this_method": false, "net_moment_μB_per_formula_unit": 3.0, "magnetisation_T": 0.15, "site_moments_μB": {"Np": 2.7}, "with_spin_orbit": {"sizes_of_spin_moments_μB": {"Np": 2.57}, "net_spin_moment_μB_per_formula_unit": 2.88}, "without_it_on_the_same_k_points": {"sizes_of_spin_moments_μB": {"Np": 2.7}, "net_spin_moment_μB_per_formula_unit": 3.0}, "list_of_orders": [{"order": "spins opposed in half of the Np–Np pairs at 6.71 Å", "energy_meV_per_magnetic_atom": 0.0}, {"order": "parallel spins", "energy_meV_per_magnetic_atom": 0}, {"order": "spins opposed in all of the Np–Np pairs at 6.71 Å", "energy_meV_per_magnetic_atom": 0.3}, {"order": "no moments", "energy_meV_per_magnetic_atom": 2526}]}, "structure": {"cell": {"a": 7.809, "c": 7.624}, "sites": [["Np", "2a", 0, 0, 0], ["Ta", "8f", 0.25, 0.25, 0.25], ["O", "8h", 0.2837, 0.2837, 0], ["O", "16n", 0, 0.239, 0.1967]], "relaxed_in": "r²SCAN", "starting_structure": "a calculated one from the Alexandria database"}, "ground_state": {"method": "r²SCAN", "program": "dft", "energy_above_hull_meV_per_atom": 52}, "notes_on_the_results": {"notes": ["By their coarse meshes of k-points, the list's energies can be several meV off.", "The lowest orders that were compared lie within 1 meV per magnetic atom of each other, so in this method the crystal would order only below about 10 K, if at all, unless other pairs of spins couple more strongly.", "The magnetic order is undecided, since the lowest states are too close to rank with confidence. One of them has opposed spins and no net moment, and the values are for another.", "This is the lowest state found from four collinear starts. The list's distances and energies, per Np, are from rougher runs with fewer k-points, on the structure relaxed from parallel spins. With the full k-points, and relaxed only where that promised a gain, the best other state lies within 0.1 meV per Np of it. In the list, the state at +2526 is a metal."]}}